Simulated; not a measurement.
{"formula": "CsZn4P3", "space_group": "P4/mmm", "property": "phonon spectrum", "method": {"name": "harmonic phonons by finite displacements in r²SCAN", "program": "The DFT code for the forces and phonopy 4.13 for the interpolation, with our own scripts for the force constants and sums", "known_error": "In our tests of r²SCAN on insulators without moments, the highest optical frequency at Γ, without any longitudinal shift, was typically 1.3% from the measured one (91 crystals) and the entropy at 298 K 1.2% (62), with nine in ten within about 6 and 4%, but one soft polar mode was 30% too low."}, "notes": ["The force constants are from frozen waves at 10 distinct wavevectors, on a superlattice that is at least 16 Å across.", "The LO–TO splitting is from Born charges and ε∞ found by perturbation theory with r²SCAN.", "The sums over the modes are given whether or not the crystal survives to each temperature, and leave out anharmonicity and thermal expansion.", "An instability between the calculated wavevectors could be missed, as could a weak one to a uniform strain.", "The Debye temperature is that of a Debye spectrum with the same mean frequency, and can lie far from the usual one, which rests on the sound waves.", "The dispersion's lines are in the reciprocal axes of the conventional cell, and run from Γ up to the wave that doubles the primitive cell. A point with * is interpolated, which is least sure for the lowest branches, and can make a real mode imaginary. At ζ = 0 the longitudinal modes have their shift for that direction."], "caution": "The crystal's structure or ground state is in some doubt; see the notes after the results.", "values": {"has_imaginary_modes": false, "highest_frequency_cm-1": 324, "optical_frequencies_at_gamma_cm-1": [50, 50, 66, 66, 72, 84, 84, 96, 124, 124, 130, 130, 138, 138, 276, 276, 279, 279, 288, 307, 319], "frequencies_at_zone_boundary_cm-1": {"Z": [28, 28, 38, 38, 47, 68, 69, 69, 83, 83, 96, 124, 124, 130, 134, 138, 138, 277, 277, 279, 279, 307, 316, 319], "A": [38, 51, 67, 67, 72, 72, 79, 81, 81, 127, 130, 142, 142, 181, 186, 245, 245, 254, 299, 299, 300, 300, 304, 306], "M": [38, 51, 66, 66, 73, 73, 79, 81, 81, 126, 130, 142, 142, 181, 186, 244, 244, 254, 300, 300, 300, 300, 303, 307], "X": [42, 53, 55, 57, 64, 80, 83, 88, 91, 111, 111, 119, 147, 147, 151, 168, 238, 266, 274, 276, 301, 307, 311, 312], "R": [42, 54, 57, 65, 67, 68, 80, 87, 91, 111, 113, 119, 146, 147, 151, 169, 242, 264, 274, 276, 302, 307, 310, 313]}, "dispersion_cm-1": {"(ζ, 0, 0)": {"ζ = 0": [0, 0, 0, 50, 50, 66, 66, 72, 84, 84, 96, 124, 124, 130, 130, 138, 201, 276, 279, 279, 288, 307, 315, 319], "ζ = 1/8*": [22, 23, 45, 51, 61, 65, 66, 83, 86, 94, 105, 123, 125, 130, 131, 140, 216, 262, 276, 279, 303, 306, 311, 320], "ζ = 1/4*": [39, 43, 57, 60, 62, 67, 81, 87, 90, 99, 115, 120, 125, 138, 145, 146, 245, 245, 276, 277, 302, 304, 314, 322], "ζ = 3/8*": [42, 53, 57, 61, 65, 71, 82, 86, 92, 107, 113, 119, 138, 146, 149, 161, 240, 262, 275, 276, 300, 303, 315, 319], "ζ = 1/2": [42, 53, 55, 57, 64, 80, 83, 88, 91, 111, 111, 119, 147, 147, 151, 168, 238, 266, 274, 276, 301, 307, 311, 312]}, "(ζ, ζ, 0)": {"ζ = 0": [0, 0, 0, 50, 50, 66, 66, 72, 84, 84, 96, 124, 124, 130, 130, 138, 201, 276, 279, 279, 288, 307, 315, 319], "ζ = 1/8*": [31, 38, 50, 58, 63, 70, 74, 90, 90, 97, 110, 124, 126, 128, 129, 169, 212, 251, 281, 282, 304, 307, 308, 321], "ζ = 1/4": [51, 54, 59, 65, 67, 71, 85, 94, 99, 113, 129, 132, 134, 138, 146, 220, 231, 232, 292, 293, 296, 297, 319, 323], "ζ = 3/8*": [51, 52, 60, 65, 66, 77, 79, 82, 91, 125, 132, 140, 142, 164, 173, 241, 242, 244, 291, 296, 299, 300, 316, 317], "ζ = 1/2": [38, 51, 66, 66, 73, 73, 79, 81, 81, 126, 130, 142, 142, 181, 186, 244, 244, 254, 300, 300, 300, 300, 303, 307]}, "(0, 0, ζ)": {"ζ = 0": [0, 0, 0, 50, 50, 66, 66, 84, 84, 89, 96, 124, 124, 130, 130, 138, 138, 276, 276, 279, 279, 307, 316, 319], "ζ = 1/8*": [9, 9, 14, 49, 49, 66, 66, 84, 84, 87, 96, 124, 124, 130, 131, 138, 138, 276, 276, 279, 279, 307, 316, 319], "ζ = 1/4*": [17, 17, 28, 46, 46, 67, 67, 81, 84, 84, 96, 124, 124, 130, 132, 138, 138, 276, 276, 279, 279, 307, 316, 319], "ζ = 3/8*": [24, 24, 41, 41, 41, 68, 68, 73, 83, 83, 96, 124, 124, 130, 134, 138, 138, 277, 277, 279, 279, 307, 316, 319], "ζ = 1/2": [28, 28, 38, 38, 47, 68, 69, 69, 83, 83, 96, 124, 124, 130, 134, 138, 138, 277, 277, 279, 279, 307, 316, 319]}}, "density_of_states": {"bin_width_cm-1": 20, "percent_of_modes": [0, 1, 11, 14, 11, 6, 10, 8, 3, 1, 1, 3, 5, 3, 8, 13, 2]}, "mean_frequency_cm-1": 162, "mean_frequency_by_element_cm-1": {"Cs": 57, "Zn": 125, "P": 247}, "debye_temperature_of_the_mean_frequency_K": 311, "widest_gap_cm-1": 0, "zero_point_energy_meV_per_atom": 30.1, "vibrational_free_energy_meV_per_atom": {"50 K": 29, "100 K": 24, "200 K": 2, "298 K": -31, "600 K": -176, "1000 K": -426}, "vibrational_entropy_J_per_K_mol_atoms": {"50 K": 5.6, "100 K": 14.4, "200 K": 27.8, "298 K": 36.8, "600 K": 53.6, "1000 K": 66.2}, "isochoric_heat_capacity_J_per_K_mol_atoms": {"50 K": 9.3, "100 K": 16.2, "200 K": 21.7, "298 K": 23.4, "600 K": 24.5, "1000 K": 24.8}, "isochoric_specific_heat_at_298_K_J_per_g_K": 0.383, "mean_on_site_force_constant_N_per_m": {"Cs": 27, "Zn": 77, "P": 122}, "rms_displacement_along_one_axis_at_298_K_Å": {"Cs": 0.14, "Zn": 0.119, "P": 0.099}, "rms_displacement_along_one_axis_at_0_K_Å": {"Cs": 0.048, "Zn": 0.051, "P": 0.052}, "rms_displacement_by_axis_at_298_K_Å": {"Cs": {"c": 0.143, "perpendicular to c": 0.138}, "Zn": {"c": 0.132, "perpendicular to c": 0.112}, "P": {"c": 0.099, "perpendicular to c": 0.099}}}, "structure": {"cell": {"a": 4.056, "c": 10.421}, "sites": [["Cs", "1a", 0, 0, 0], ["Zn", "4i", 0, 0.5, 0.3491], ["P", "1b", 0, 0, 0.5], ["P", "2h", 0.5, 0.5, 0.227]], "relaxed_in": "r²SCAN", "starting_structure": "a measured one from the Crystallography Open Database"}, "ground_state": {"method": "r²SCAN", "program": "dft", "energy_above_hull_meV_per_atom": 0, "magnetic_order": "none"}, "notes_on_the_results": {"notes": ["The optical frequencies at Γ are without the shift of the longitudinal modes, which takes none above the highest.", "The zone's boundary is listed only where a wave doubles the cell. The softest mode there has 77% of its kinetic energy on Zn and 23% on P, and moves the atoms mostly perpendicular to c.", "The spectrum has no gap wider than 6 cm⁻¹.", "The remaining notes are on the crystal's structure and ground state.", "Learned potentials relaxed some other structures of this formula and put them higher, and DFT didn't calculate them, so one may still be lower.", "In r²SCAN, a gap as narrow as this crystal's is often half the real one, or less."]}, "run_times": {"this_property": ["r²SCAN single point (8 atoms, 288 k-points): 11 s on 4 vCPUs (AMD EPYC).", "r²SCAN single point, 47 runs: from 10 s (8 atoms, 288 k-points) to 50 s (32 atoms, 72 k-points) on 16 vCPUs (AMD EPYC), summing to 21 min.", "r²SCAN DFPT permittivity and Born charges with their ground state (8 atoms, 256 k-points, further k-points of its own for the field's response): 37 s on 16 vCPUs (AMD EPYC).", "phonopy, phonon spectrum and thermal properties from given force constants (8 atoms): 2 s on 4 vCPUs (AMD EPYC).", "phonopy, phonon density of states from given force constants (8 atoms): 2 s on 4 vCPUs (AMD EPYC).", "phonopy, phonon dispersion from given force constants (8 atoms): 2 s on 4 vCPUs (AMD EPYC).", "Together these used 5.8 vCPU-hours."]}}